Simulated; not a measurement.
{"formula": "K2Y4Cu4Se9", "space_group": "C2/m", "property": "surface energy and band edges", "of": {"face": "(0 0 1)", "terminations": ["Se, with Y at 0.77 Å beneath it as cut", "Se, with KCu at 0.12 Å beneath it as cut"]}, "method": {"name": "r²SCAN on a slab, with HSE06 for the band edges that are marked so", "program": "dft", "known_error": "In our tests on ten faces, ionisation energies were on average 0.4 eV off in HSE06 and 0.8 in r²SCAN, and up to 1.1 and 1.7 too low (MgO), and seven faces' affinities 0.3 and 0.4 eV off on average, and up to 0.9 and 1.2; the surface energy is untested."}, "notes": ["The cut breaks 10.3 K–Se (3.30 to 4.00 Å), 3.4 Cu–Se (2.47 Å) and 3.4 Y–Se (2.80 Å) bonds per nm², for the two new faces together.", "The slab's two sides differ, so its energy and stress are their means, and any pair of numbers is in the order of the terminations.", "The slab is bare and stoichiometric. A learned potential (PET-OMat) chose its cut and starting positions, from which r²SCAN relaxed it, with its middle held. A reconstruction may have been missed.", "The remaining notes are on the crystal's structure and ground state.", "r²SCAN puts Cu's and Ag's filled d levels too high, so such a compound's gap is typically 0.6 to 1.1 eV too narrow, and can close."], "values": {"mean_surface_energy_J_per_m2": 0.45, "ionisation_energy_eV": [5.07, 4.2], "electron_affinity_eV": [4.11, 3.25], "ionisation_energy_hse06_eV": [5.53, 4.74], "electron_affinity_hse06_eV": [3.95, 3.16], "mean_tensile_surface_stress_averaged_over_directions_N_per_m": 0.1, "outer_atoms_move_out_from_slab_middle_A": [{"Se": -0.06}, {"Se": 0.17}]}, "structure": {"cell": {"a": 14.247, "b": 4.1, "c": 16.479, "beta": 109.28}, "sites": [["K", "4i", 0.0321, 0, 0.7679], ["Y", "4i", 0.2333, 0, 0.6041], ["Y", "4i", 0.3449, 0, 0.9445], ["Cu", "4i", 0.2405, 0, 0.2285], ["Cu", "4i", 0.4274, 0, 0.5295], ["Se", "2a", 0, 0, 0], ["Se", "4i", 0.1348, 0, 0.4238], ["Se", "4i", 0.3018, 0, 0.105], ["Se", "4i", 0.3548, 0, 0.7777], ["Se", "4i", 0.392, 0, 0.3704]], "relaxed_in": "r²SCAN", "starting_structure": "a calculated one from the Materials Project", "slab": {"atoms": 38, "thickness_A": 31.1, "surface_cell": {"a": 4.1, "b": 7.41, "gamma": 106.1}}}, "ground_state": {"method": "r²SCAN", "program": "dft", "energy_above_hull_meV_per_atom": 6, "magnetic_order": "none"}, "notes_on_the_results": {"notes": ["Another cut of this face gives 0.41 J/m², as the mean of its two sides.", "Another cut of this face gives 0.48 J/m²."]}, "run_times": {"this_property": ["The learned potential PET-OMat, first guess at the structure, which DFT may not use (19 atoms): 9 s on 4 vCPUs (Intel Xeon).", "The learned potential PET-OMat, screening and relaxations of candidate slabs, 3 runs (at most 128 atoms): from 60 s (1 face) to 11 min (16 faces) on 16 vCPUs, summing to 14 min.", "r²SCAN relaxation in a fixed cell, 2 runs (cell with vacuum): 90 s (38 atoms, 12 k-points, 6 steps) and 1.7 min (76 atoms, 6 k-points, 5 steps) on 16 vCPUs.", "r²SCAN single point, 5 runs: from 44 s (19 atoms, 70 k-points) to 5.6 min (76 atoms, 8 k-points, cell with vacuum) on 4 vCPUs, summing to 11 min.", "r²SCAN relaxation in a fixed cell, 8 runs (cell with vacuum): from 18 s (19 atoms, 18 k-points, 5 steps) to 2.1 min (114 atoms, 6 k-points, 5 steps) on 16 vCPUs, summing to 6.5 min.", "r²SCAN single point, 9 runs (cell with vacuum): from 16 s (38 atoms, 8 k-points) to 1.9 min (38 atoms, 28 k-points) on 16 vCPUs, summing to 9.1 min.", "r²SCAN single point, 6 runs (19 atoms, cell with vacuum): from 26 s (16 k-points) to 77 s (28 k-points) on 4 vCPUs (Intel Xeon), summing to 5.3 min.", "r²SCAN single point with band energies, 5 runs (cell with vacuum): from 77 s (38 atoms, 28 k-points, bands at 32 k-points) to 11 min (114 atoms, 8 k-points, bands at 17 k-points) on 16 vCPUs, summing to 20 min.", "r²SCAN single point with band energies, 2 runs (19 atoms, bands at 1 k-point): 58 s (40 k-points) and 66 s (54 k-points) on 4 vCPUs (Intel Xeon).", "HSE06 single point (19 atoms, 40 k-points): 22 s on 32 vCPUs (AMD EPYC).", "HSE06 single point, 5 runs (cell with vacuum): from 51 s (19 atoms, 16 k-points) to 3.6 min (38 atoms, 8 k-points) on 16 vCPUs (AMD EPYC), summing to 8.7 min.", "Together these used 18 vCPU-hours.", "These runs were for 5 cuts of its faces together."]}}